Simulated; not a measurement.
{"formula": "Ti8CN7", "space_group": "Fm-3m", "property": "optical response and colour of a metal", "method": {"name": "r²SCAN", "program": "dft", "known_error": "In our tests on 21 metals, its reflectance near 633 nm missed the measured one by 4 percentage points in the median, but by 19 to 28 in copper, TiN and AuAl₂, and in an earlier test by 38 in VN."}, "notes": ["The spectrum is that of independent particles, without local fields or spin–orbit coupling. The free electrons' damping isn't calculated, but taken as 0.1 eV. The transitions between bands are smeared by 0.1 eV, and their lifetimes, which would smooth peaks and dips, are left out.", "A reflectance is a flat surface's at normal incidence, and the colour is that of its mirror reflection in daylight. They and ε are means over polarisations. The film is free-standing and has that mean ε, and the sunlight is AM1.5G. The sphere is far smaller than the wavelength, and a value for a range is a mean over photon energy. The dip is the lowest clear local minimum from 390 to 750 nm, and its place is only rough.", "The lowest plasmon is taken as the first energy at which ε₁ rises through zero with an ε₂ under 2, or under 5 if that zero is sharp. The strongest peak of energy loss can lie far higher."], "values": {"unscreened_plasma_energy_of_free_electrons_eV": 6.02, "lowest_plasmon_eV": 2.38, "interband_onset_eV": null, "width_of_clear_window_above_plasmon_eV": 0.0, "reflectance_percent": {"450 nm": 22, "550 nm": 45, "633 nm": 79, "650 nm": 82}, "permittivity_at_633_nm": {"ε1": -6.5, "ε2": 2.5}, "dip_in_reflectance": {"wavelength_nm": 510, "reflectance_percent": 19}, "interband_ε2": {"0.5 eV": 69, "0.75 eV": 21, "1 eV": 8.5, "1.25 eV": 4.8, "1.5 eV": 2.7, "2 eV": 2.0, "3 eV": 4.1, "5 eV": 8.7}, "plasmonic_quality_−ε1/ε2_at_633_nm": 2.6, "colour_CIELAB": {"L*": 74, "a*": 25, "b*": 36, "C*": 43}, "sunlight_absorbed_by_an_opaque_piece_percent": 29, "daylight_through_a_10_nm_film_percent": 73, "absorption_of_a_small_sphere_in_water_um2_per_um3": {"400 to 700 nm": 37, "700 to 1350 nm": 2.3}, "mean_interband_ε2_from_800_to_2500_nm": 15}, "structure": {"cell": {"a": 8.488}, "sites": [["Ti", "8c", 0.25, 0.25, 0.25], ["Ti", "24e", 0.2475, 0, 0], ["C", "4a", 0, 0, 0], ["N", "4b", 0.5, 0.5, 0.5], ["N", "24d", 0, 0.25, 0.25]], "relaxed_in": "r²SCAN", "starting_structure": "an ordered model of a disordered alloy, made by putting other elements into a structure from the Materials Project or the Crystallography Open Database and relaxing it with the learned potential PET-OMat"}, "ground_state": {"method": "r²SCAN", "program": "dft", "energy_above_hull_meV_per_atom": 1, "magnetic_order": "none"}, "notes_on_the_results": {"notes": ["With the transitions between bands, the lowest plasmon lies at 2.38 eV, where the mean ε₁ rises through zero and ε₂, with the free electrons' part, is 2.7. With such a loss a zero counts only if its width is under a fifth of its energy, and this one's width is 0.39 eV.", "Up to 8 eV, the mean ε₂ of the transitions between bands has local peaks of 7.7 at 3.8 eV and 9.9 at 5.8 eV. It is already over 1 at 0.3 eV, the lowest energy that is looked at, so no onset is given. It is over 1 at the plasmon, so no clear window, in which it would stay under 1, opens there.", "Between 0.5 and 5 eV, a small sphere of it in water absorbs with its most prominent peak at 2.15 eV, where its cross-section for each volume is 95 μm² per μm³ and ε is −3.4 + 2.4i. The sphere's plasmon needs ε₁ near −3.5 and a small ε₂."]}, "run_times": {"this_property": ["r²SCAN single point with independent-particle optics (16 atoms, 7×7×7 k-mesh, 93 empty bands): 29 min on 4 vCPUs (Intel Xeon)."]}}